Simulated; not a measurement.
{"formula": "BiTaO4", "space_group": "Pnc2", "property": "refractive index and optical absorption", "method": {"name": "r²SCAN by independent particles, moved to HSE06's gap, without excitons, local fields, phonons or spin–orbit coupling", "program": "dft", "known_error": "In our tests on 54 crystals with direct gaps over 1.2 eV, it missed the refractive index measured below the gap by 3% on average, while Abbe numbers were about a quarter too high, and absorption near the edge was often only half the measured."}, "notes": ["If p, d or f levels of Bi form a band edge, spin–orbit coupling mixes them, which can brighten a weak or forbidden transition, though not one that parity forbids, and can shrink the spread between polarisations.", "The onsets share the error of HSE06's gap. In our tests on 35 oxides of early transition metals to which it gave over 4 eV, HSE06's gap was always wider than the measured one, mostly an edge of absorption, by 1.0 eV on average.", "Coordinates of k are in the reciprocal axes of the conventional cell.", "The remaining notes are on the crystal's structure and ground state.", "With spin–orbit coupling a gap in r²SCAN is usually too narrow, so it needn't be nearer the real one than the gap without."], "caution": "Some of these results are doubtful; see the notes after them.", "structure": {"cell": {"a": 5.431, "b": 5.301, "c": 5.718}, "sites": [["Bi", "2a", 0, 0, 0], ["Ta", "2b", 0.5, 0, 0.3983], ["O", "4c", 0.2023, 0.1644, 0.3031], ["O", "4c", 0.3573, 0.742, 0.1037]], "relaxed_in": "r²SCAN", "starting_structure": "a calculated one from the Alexandria database"}, "values": {"refractive_index_at_long_wavelengths": 2.27, "electronic_permittivity": 5.15, "refractive_index_at_589_nm": 2.34, "refractive_index_at_589_nm_by_polarisation": {"along a": 2.46, "along b": 2.35, "along c": 2.22}, "birefringence_at_long_wavelengths": 0.207, "birefringence_at_589_nm": 0.237, "abbe_number": 24, "onset_of_direct_absorption_at_1_per_μm_eV": 4.65, "onset_above_band_gap_eV": 0.17, "onset_of_direct_absorption_at_10_per_μm_eV": 4.72, "direct_absorption_at_589_nm_per_μm": 0, "efficiency_of_an_ideal_solar_cell_0.5_μm_thick_by_direct_absorption_percent": 0.0}, "ground_state": {"method": "r²SCAN", "program": "dft", "energy_above_hull_meV_per_atom": 61, "magnetic_order": "none"}, "notes_on_the_results": {"notes": ["Every transition is moved up by 0.82 eV, which makes the least direct gap 4.62 eV, as in HSE06. The band gap in HSE06 is 4.49 eV, and without phonons nothing is absorbed between the two.", "The transition across r²SCAN's least direct gap, at the zone-boundary point k = (0.5, 0, 0), is weak: its Kane energy 2|p|²/m is 0.91 eV, as a mean over polarisations (2.7 along a, 0.00 along b and 0.00 along c). The first transition at that point whose mean Kane energy is 1 eV or more lies 0.86 eV higher.", "Some polarisation reaches 1 per μm at 4.62 eV, and at 4.72 eV all of them do, a spread of 0.10 eV. By axis, it is first reached at 4.62 eV along a, 4.67 eV along b and 4.72 eV along c.", "Up to 12 eV, the mean ε₂, smoothed, has a peak of 9.3 at 6.7 eV.", "Spin–orbit coupling, which is left out, narrows the least direct gap by 0.62 eV, and may move the onsets by as much.", "The remaining notes are on the crystal's structure and ground state.", "The crystal lies 61 meV per atom above another structure of this formula, a measured one (COD 1532721) in space group Pnna.", "Without spin–orbit coupling, a wide gap in r²SCAN of an oxide of Bi is typically within about 10% of the measured edge of absorption."]}, "run_times": {"this_property": ["HSE06 single point with band energies (12 atoms, 36 k-points, bands at 11 k-points): 27 s on 16 vCPUs (AMD EPYC).", "r²SCAN single point with independent-particle optics, 2 runs (12 atoms, 96 k-points): 15 s (1 k-point for the optics, 32 empty bands) and 3.1 min (46 empty bands) on 4 vCPUs (AMD EPYC).", "Together these used 21 vCPU-minutes."]}}